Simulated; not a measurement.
{"formula": "NaCaAlF6", "space_group": "P321", "property": "surface energy and band edges", "of": {"face": "(1 0 -1 1)", "terminations": ["NaF (out of NaF2), with F at 0.15 Å beneath it as cut", "F (out of NaF2), with F at 0.11 Å beneath it as cut"]}, "method": {"name": "r²SCAN on a slab", "program": "dft"}, "notes": ["The cut shares one plane's atoms unevenly between the two sides, and a face that ends in a whole plane can have very different values.", "The cut breaks 7.3 Ca–F (2.25 to 2.28 Å) and 6.1 Na–F (2.18 to 2.31 Å) bonds per nm², for the two new faces together.", "The slab's two sides differ, so its energy and stress are their means, and any pair of numbers is in the order of the terminations.", "The slab is bare and stoichiometric. A learned potential (PET-OMat) chose its cut.", "The remaining notes are on the crystal's structure and ground state.", "The gap of a halide in r²SCAN is typically 25 to 35% too narrow, by our tests."], "caution": "Some of these results are doubtful; see the notes after them.", "values": {"mean_surface_energy_J_per_m2": null, "ionisation_energy_eV": null, "electron_affinity_eV": null}, "structure": {"cell": {"a": 8.913, "c": 5.055}, "sites": [["Na", "3e", 0.2877, 0, 0], ["Ca", "3f", 0.6284, 0, 0.5], ["Al", "1b", 0, 0, 0.5], ["Al", "2d", "1/3", "2/3", -0.0004], ["F", "6g", 0.0852, 0.8913, 0.2992], ["F", "6g", 0.1428, 0.5542, 0.2076], ["F", "6g", 0.2248, 0.7492, 0.7919]], "relaxed_in": "r²SCAN", "starting_structure": "a measured one from the Crystallography Open Database", "slab": {"atoms": 135, "thickness_A": 21.1, "surface_cell": {"a": 8.91, "b": 10.25, "gamma": 64.2}}}, "ground_state": {"method": "r²SCAN", "program": "dft", "energy_above_hull_meV_per_atom": 0, "magnetic_order": "none"}, "notes_on_the_results": {"notes": ["As cut, the slab has an electric field inside, from a polar cut or from charge that passes between its sides, and it wasn't relaxed. Another termination of this face needn't have one. Such a field tilts a slab's levels, and makes its energy depend on its thickness. So its figures are unreliable, and none is given as a value."], "on_the_method": {"known_error": "None applies, since it gives no value."}}, "run_times": {"this_property": ["The learned potential PET-OMat, first guess at the structure, which DFT may not use (27 atoms): 7 s on 4 vCPUs (AMD EPYC).", "The learned potential PET-OMat, screening and relaxations of candidate slabs, 5 runs: from 2.5 min (at most 128 atoms, 1 face) to 8.6 min (at most 200 atoms, 5 faces) on 16 vCPUs (AMD EPYC), summing to 27 min.", "r²SCAN single point, 19 runs: from 11 s (54 atoms, 6 k-points, cell with vacuum) to 16 min (162 atoms, 36 k-points, cell with vacuum) on 16 vCPUs (AMD EPYC), summing to 60 min.", "r²SCAN single point, 5 runs: from 14 s (27 atoms, 32 k-points) to 74 s (81 atoms, 8 k-points, cell with vacuum) on 4 vCPUs, summing to 2.7 min.", "r²SCAN relaxation in a fixed cell, 5 runs (8 k-points, cell with vacuum): from 30 s (54 atoms, 5 steps) to 2.8 min (135 atoms, 11 steps) on 16 vCPUs (AMD EPYC), summing to 5.1 min.", "r²SCAN relaxation in a fixed cell (81 atoms, 8 k-points, cell with vacuum, 5 steps): 5 s on one H100 GPU.", "r²SCAN single point with band energies, 3 runs (cell with vacuum): from 65 s (81 atoms, 12 k-points, bands at 22 k-points) to 2.6 min (135 atoms, 8 k-points, bands at 22 k-points) on 16 vCPUs (AMD EPYC), summing to 5.8 min.", "r²SCAN single point with band energies, 2 runs (27 atoms, bands at 1 k-point): 12 s (18 k-points) and 16 s (36 k-points) on 4 vCPUs (AMD EPYC).", "HSE06 single point with band energies (27 atoms, 18 k-points, bands at 1 k-point): 24 s on 16 vCPUs (AMD EPYC).", "HSE06 single point, 2 runs (54 atoms, 6 k-points, cell with vacuum): 65 to 71 s each on 16 vCPUs (AMD EPYC).", "Together these used 27 vCPU-hours and 5 s of an H100.", "These runs were for 7 cuts of its faces together."]}}